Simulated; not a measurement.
{"reaction": "As(CF3)3 → As(CF3)2 + CF3", "what": "Loss of CF3 from tris(trifluoromethyl)arsine as a radical, in the gas", "ligands": {"CF3": "trifluoromethyl"}, "about": "Each species is calculated as one uncharged molecule in vacuum, in its lowest form found, whatever its form in a real solid, liquid or vapour. Molecules are chosen to fill series, and some have never been made.", "series": ["Loss of CF3 from M(CF3)3 as a radical, in the gas", "Loss of X from AsX3 as a radical, in the gas", "Loss of CF3 from As(CF3)Z2 as a radical, in the gas"], "method": {"program": "The DFT code, in Gaussian basis sets, with all electrons and scalar relativity (X2C).", "structures": "Shapes, conformers and spins were searched with the learned potential OrbMol-v2. The lowest few of each spin were then relaxed in PBE0-D3(BJ), which also gave the harmonic vibrations. That used x2c-TZVPPall on C and H, and the energies' basis on other atoms.", "energies": "Single points on those structures, each with a search for lower electronic states, in x2c-TZVPPall (quadruple zeta from K on) with added diffuse functions, and with no counterpoise correction. Open shells are unrestricted, and so is a singlet where that lowers it. Each species has the spin that is lowest in ωB97M-V, which is the main method. ωB97M(2) is a double hybrid.", "CCSD(T)": "On restricted Hartree–Fock orbitals, in x2c-TZVPPall, plus MP2's change on going to x2c-QZVPPall with added diffuse functions. Hf to Hg instead have cc-pwCVTZ-PP and cc-pwCVQZ-PP, with core potentials. The valence is correlated, with any shells just under it, and the rest is frozen. It isn't extrapolated to a complete basis.", "thermal_terms": "An ideal gas at 1 bar, of rigid rotors with PBE0-D3(BJ)'s unscaled harmonic vibrations. The entropy of modes under about 100 cm⁻¹ is damped by Grimme's formula. Only one conformer counts, so entropies and free energies of floppy molecules are rough. All the methods share these terms, and the spin–orbit shift.", "charges_and_bond_orders": "Intrinsic charges and spin populations come from the DFT code's own form of intrinsic atomic orbitals, and bond orders are Wiberg–Mayer indices in similar orbitals.", "spin_orbit_coupling": "Only degenerate radicals' first-order lowering is counted, from their PBE0 orbitals, or for a free atom from the DFT code's built-in PBE atom."}, "check_against_measurements": "On 36 measured main-group bond enthalpies (nearly all to H, halogens or alkyls, and none of them to Ga or In), ωB97M-V is off by a mean of 10 kJ/mol (3.1%), and passes the marks that were set beforehand. Its changes between like molecules are 18% off, and 40 of the 40 clear ones have the right sign. The other methods' mean errors are PBE0-D3(BJ) 4.7% on 39, r²SCAN-D4 5.4% on 39, ωB97M(2) 3.3%, CCSD(T) 3.3% on 38. Cases that the two ωB97M functionals were probably fitted to don't count for those.", "check_of_the_search": "Of 139 random reactions that were searched again, with 2.5 times the effort and other random starts, 0 of 263 species and 2 of 32 saddles came out over 4 kJ/mol lower. The largest fall in a barrier was 41 kJ/mol (13%). The reaction enthalpies moved by a mean of 0.1 kJ/mol (0.04%). That leaves out 1 whose repeat hadn't ended.", "products_less_reactants": {"enthalpy_at_298_K_kJ_per_mol": {"ωB97M-V": 258.0, "PBE0-D3(BJ)": 240.8, "r²SCAN-D4": 238.7, "ωB97M(2)": 261.3, "CCSD(T)": 255.3}, "agreement": "The 5 values agree on its sign. They span 23 kJ/mol, or 9% of ωB97M-V's.", "its_parts_kJ_per_mol": {"ωB97M-V electronic energy": 264.5, "spin–orbit shift": 0.0, "PBE0-D3(BJ) zero-point energy": -7.1, "heating to 298 K": 0.6}, "PBE0-D3(BJ)_entropy_at_298_K_J_per_mol_K": 197, "ωB97M-V_Gibbs_energy_at_1_bar_kJ_per_mol": {"298 K": 199, "500 K": 158, "700 K": 117}, "D3(BJ)_dispersion's_part_of_PBE0's_value_kJ_per_mol": 10.0}, "the_broken_bond_in_PBE0-D3(BJ)": {"ligand": "CF3", "distances_Å": {"As–C": 2.021}, "bond_order": 0.87, "relaxed_force_constant_N_per_m": 214, "ligand's_intrinsic_charge_e": -0.15, "ligand's_Bader_charge_e": -0.32, "electronic_energy_to_part_the_unrelaxed_fragments_kJ_per_mol": 261, "their_relaxation_afterwards_kJ_per_mol": {"the rest": -3, "the ligand": -10}}, "ceilings_on_the_rate": {"method": "A rough ceiling, as no path was searched: the equilibrium constant, times the rate at which the two products would rejoin if every collision of hard spheres 5 Å across did so, and at most kT/h. A barrier to rejoining, a change of spin or the need to line up makes the real rate lower, perhaps by powers of ten. It's the forward rate alone, in the high-pressure limit, so a small molecule at a reactor's pressure can be far slower, and a surface far faster. The rates aren't checked against measurements, and an error of 10 kJ/mol changes one 8-fold at 300 °C. The methods share their entropies, whose error can be tenfold too, and isn't in the spread.", "200 °C": {"log10_of_the_rate_per_s": {"ωB97M-V": -8.3, "PBE0-D3(BJ)": -6.4, "r²SCAN-D4": -6.2, "ωB97M(2)": -8.7, "CCSD(T)": -8.0}, "spread_across_methods_in_powers_of_ten": 2.5, "in_ωB97M-V": {"set_by": "the products' parting", "ΔH_kJ_per_mol": 256, "log10_of_the_prefactor_of_exp(−ΔH/RT)_per_s": 19.9}}, "300 °C": {"log10_of_the_rate_per_s": {"ωB97M-V": -3.4, "PBE0-D3(BJ)": -1.8, "r²SCAN-D4": -1.6, "ωB97M(2)": -3.7, "CCSD(T)": -3.1}, "spread_across_methods_in_powers_of_ten": 2.1, "in_ωB97M-V": {"set_by": "the products' parting", "ΔH_kJ_per_mol": 254, "log10_of_the_prefactor_of_exp(−ΔH/RT)_per_s": 19.8}}, "400 °C": {"log10_of_the_rate_per_s": {"ωB97M-V": 0.1, "PBE0-D3(BJ)": 1.5, "r²SCAN-D4": 1.6, "ωB97M(2)": -0.1, "CCSD(T)": 0.3}, "spread_across_methods_in_powers_of_ten": 1.7, "in_ωB97M-V": {"set_by": "the products' parting", "ΔH_kJ_per_mol": 253, "log10_of_the_prefactor_of_exp(−ΔH/RT)_per_s": 19.7}}}, "species": [{"species": "As(CF3)3", "name": "tris(trifluoromethyl)arsine", "formula": "C3AsF9", "spin": "singlet", "starts_relaxed": {"by the learned potential": 16, "by DFT, until clearly higher": 3}, "in_PBE0-D3(BJ)": {"bonds_to_the_centre": [{"ligand": "CF3", "count": 3, "distances_Å": {"As–C": 2.021}, "bond_order": 0.87, "relaxed_force_constant_N_per_m": 214, "ligand's_intrinsic_charge_e": -0.15}], "angles_degrees": {"C–As–C": [96]}, "centre's_charge_e": {"intrinsic": 0.43, "Bader": 0.97}, "dipole_moment_D": 1.31, "highest_filled_level_eV": -9.07, "orbital_gap_eV": 7.85, "zero_point_energy_kJ_per_mol": 112.9, "entropy_at_298_K_J_per_mol_K": 470, "strongest_harmonic_infrared_bands_[cm⁻¹,km/mol]": [[747, 34], [1119, 662], [1172, 549], [1198, 431], [1240, 533]], "atoms_Å": "As 0.000 0.000 0.000; F 0.333 1.629 2.326; C 0.596 0.405 1.888; F 1.915 0.207 1.968; F -0.002 -0.461 2.710; F -2.449 0.721 1.036; C -1.660 1.151 0.049; F -1.453 2.451 0.219; F -2.314 0.987 -1.104; F 0.643 1.697 -2.074; C 1.185 1.370 -0.897; F 1.396 2.488 -0.215; F 2.370 0.802 -1.132"}}, {"species": "As(CF3)2", "name": "bis(trifluoromethyl)arsenic", "formula": "C2AsF6", "spin": "doublet", "⟨S²⟩_in_ωB97M-V": 0.753, "starts_relaxed": {"by the learned potential": 16, "by DFT, until clearly higher": 3}, "in_PBE0-D3(BJ)": {"bonds_to_the_centre": [{"ligand": "CF3", "count": 2, "distances_Å": {"As–C": 2.017}, "bond_order": 0.9, "relaxed_force_constant_N_per_m": 215, "ligand's_intrinsic_charge_e": -0.16}], "angles_degrees": {"C–As–C": [95]}, "centre's_charge_e": {"intrinsic": 0.33, "Bader": 0.71}, "centre's_intrinsic_spin_population": 1.0, "dipole_moment_D": 1.7, "highest_filled_level_eV": -7.88, "orbital_gap_eV": 3.76, "zero_point_energy_kJ_per_mol": 73.6, "entropy_at_298_K_J_per_mol_K": 403, "strongest_harmonic_infrared_bands_[cm⁻¹,km/mol]": [[743, 17], [1120, 425], [1143, 245], [1176, 465], [1201, 404]], "atoms_Å": "As 0.000 0.000 0.000; F -1.666 -0.181 2.248; C -0.515 -0.703 1.820; F 0.439 -0.345 2.689; F -0.625 -2.031 1.864; F -1.463 -0.617 -2.242; C -1.386 -1.082 -0.988; F -1.055 -2.373 -1.057; F -2.604 -1.001 -0.451"}}, {"species": "CF3", "name": "trifluoromethyl radical", "formula": "CF3", "smiles": "F[C](F)F", "spin": "doublet", "⟨S²⟩_in_ωB97M-V": 0.752}], "run_times": ["search over shapes, conformers and spins, with the learned potential OrbMol-v2, 3 runs (4 to 13 atoms): 13 to 27 s each on 4 vCPUs (AMD EPYC).", "PBE0-D3(BJ) relaxations and vibrations, in the DFT code (13 atoms): 538 s on 8 vCPUs (AMD EPYC).", "single points in four functionals, with PBE0's charges and bond orders, in the DFT code (13 atoms): 122 s on 8 vCPUs (AMD EPYC).", "PBE0-D3(BJ) relaxations and vibrations, in the DFT code, 2 runs (4 to 9 atoms): 25 to 519 s each on 4 vCPUs (AMD EPYC).", "single points in four functionals, with PBE0's charges and bond orders, in the DFT code, 2 runs (4 to 9 atoms): 10 to 72 s each on 4 vCPUs (AMD EPYC).", "CCSD(T) in a triple-zeta basis, and MP2 in a quadruple-zeta one, in the DFT code (13 atoms): 26 s on one H200.", "CCSD(T) in a triple-zeta basis, and MP2 in a quadruple-zeta one, in the DFT code, in which at least one calculation stopped for want of memory (9 atoms): 124 s on 16 vCPUs (AMD EPYC).", "CCSD(T) in a triple-zeta basis, and MP2 in a quadruple-zeta one, in the DFT code (9 atoms): 531 s on 32 vCPUs (AMD EPYC).", "CCSD(T) in a triple-zeta basis, and MP2 in a quadruple-zeta one, in the DFT code (4 atoms): 17 s on 4 vCPUs (AMD EPYC).", "PBE0-D3(BJ) single points of the two unrelaxed fragments, in the DFT code (9 atoms): 6 s on 4 vCPUs (AMD EPYC)."]}